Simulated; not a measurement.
{"material": "ScIr₂ on ZnO(0001)", "family": "contacts to zinc oxide and gallium oxide", "design": {"semiconductor": "ZnO", "face": "(0001)", "contact": "ScIr2"}, "name": "ScIr₂ on ZnO(0001)", "semiconductor": "ZnO", "semiconductor_face": "(0001)", "contact": "ScIr2", "contact_structure": "relaxed from COD 2310175", "contact_space_group": "Fd-3m", "spin": "none, so any magnetic order is left out", "terminating_element": null, "segregated_element": null, "method": "Periodic cells of alternating semiconductor and contact, each with two interfaces and its own orientation of the contact, which takes the strain. The learned potential PET-MAD chose each cell's endings and arrangement. Our DFT code then relaxed all but the semiconductor's middle in r²SCAN (PAW, 480 eV). A barrier joins r²SCAN's Fermi level to the bulk's HSE06 band edges through the electrostatic potential in that middle, with spin–orbit coupling in the valence edge. It is the named face's, and the interface energy is the mean of that face's and the opposite one's. The interface energy is against the bulk semiconductor and the strained contact, whose strain energy is the learned potential's, at the chemical potentials given, which are in the middle of any range that is left free, and against the pure element for any added atoms. That with no reservoir has each cell at the potentials that favour it least, of those that the two crystals allow. A relaxation has settled once its forces are under 0.12 eV/Å and the next step promises under 0.03 eV, or once they are under 0.35 eV/Å and two steps have gained under 0.03 eV.", "check_against_measurements": {"summary": "This method failed its comparison with measurements on such contacts. Against published electron barriers of 28 contacts on ZnO and β-Ga₂O₃, it was 0.57 eV off (root mean square), and 0.28 eV too low on average. The difference between two contacts was 0.75 eV off, which is worse than the 0.25 eV of predicting none, as it makes barriers vary with the metal far more than measured ones do. Compounds and interface energies are unchecked. That comparison came before the search was made to favour stoichiometric faces, and a rerun of most of its cases was still worse than predicting none. The calculated gaps of ZnO and β-Ga₂O₃ are only 2.50 and 4.19 eV, against a measured 3.35 (as quoted in Allen's thesis, University of Canterbury, 2008) and 4.88 (as quoted by Mock et al., Physical Review B 96, 245205, 2017), so hole barriers are probably too low. So these values are this method's, and aren't known to be a real contact's.", "properties": {}}, "notes": ["on this polar face the barrier is rough, as the potential's slope in the semiconductor's middle is followed in a straight line to the face", "every interface is clean and at 0 K; the search lets the outer 3 to 4 Å of each crystal mix, which for a reactive metal can take up most or all of the contact, as that may be only 11 Å thick", "the search is short and can miss the lowest arrangement, and the barriers have no image lowering or band bending", "the k-mesh is shifted to leave out the zone's centre, so states at a band's very edge aren't sampled; a negative barrier means that the Fermi level lies in the band, and its size is rough", "VASP supplied the band edges' small steps from the k-mesh to the true extrema, and the spin–orbit shift", "in choosing the cells, any more or less O than a stoichiometric face has was priced at whichever end of the semiconductor's range of chemical potentials favours it least", "the search could add or remove outer atoms, so the element that meets the contact needn't be the one that usually ends this face"], "caution": "Some of these results are doubtful; see the notes after them.", "electron_barrier_eV": -0.43, "hole_barrier_eV": 2.93, "hse06_band_gap_eV": 2.5, "interface_energy_J_per_m2": -2.38, "interface_energy_with_no_reservoir_J_per_m2": 0.05, "values_are": "means over the cells", "cells_without_a_result": 0, "barrier_standard_error_eV": 0.27, "barrier_standard_error_is": "from the 0.27 eV by which such a contact's cells usually scatter", "chemical_potentials_against_the_elements_eV": {"Zn": -1.64, "O": -1.64, "Sc": -1.24, "Ir": -0.62}, "cells": [{"contact_face": "(111)", "contact_strains_percent": [-4.9, -4.9], "area_angstrom2": 63.6, "formula": "Ir36O64Sc23Zn56", "electron_barrier_eV": -0.43, "hole_barrier_eV": 2.93, "interface_energy_J_per_m2": -2.38, "rough_electron_barrier_at_the_opposite_face_eV": -0.15, "depth_of_the_deepest_atom_whose_bonding_differs_from_the_bulks_angstrom": 5.2, "k_mesh": [4, 4, 1], "largest_force_eV_per_angstrom": 0.088, "relaxation_settled": true, "thickest_mixed_layer_angstrom": 3.0, "contact_atoms": 59, "contact_atoms_over_3.6_angstrom_from_the_semiconductors": 31, "structure_from_the_learned_potential": {"lattice_angstrom": [[-1.619, 8.415, 0.0], [-6.478, -5.61, 0.0], [-3.178, -1.188, 37.413]], "species": ["Sc", "Sc", "Sc", "Ir", "Ir", "Ir", "Ir", "Ir", "Ir", "Ir", "Ir", "Zn", "Ir", "Zn", "Sc", "Sc", "Zn", "Sc", "O", "O", "O", "O", "O", "O", "O", "Zn", "Zn", "Zn", "Sc", "Zn", "O", "O", "O", "O", "O", "O", "O", "Zn", "Zn", "Zn", "Zn", "Zn", "Zn", "Zn", "O", "O", "O", "O", "O", "O", "O", "Zn", "Zn", "Zn", "Zn", "Zn", "Zn", "Zn", "O", "O", "O", "O", "O", "O", "O", "Zn", "Zn", "Zn", "Zn", "Zn", "Zn", "Zn", "O", "O", "O", "O", "O", "O", "O", "Zn", "Zn", "Zn", "Zn", "Zn", "Zn", "Zn", "O", "O", "O", "O", "O", "O", "O", "Zn", "Zn", "Zn", "Zn", "Zn", "Zn", "Zn", "O", "O", "O", "O", "O", "O", "O", "Zn", "Zn", "Zn", "Zn", "Zn", "Zn", "Zn", "Zn", "Zn", "Zn", "O", "O", "O", "O", "Zn", "O", "Zn", "O", "O", "Zn", "Zn", "Sc", "O", "O", "O", "Sc", "O", "O", "Sc", "O", "O", "O", "Sc", "Sc", "Sc", "Ir", "Ir", "Sc", "Ir", "Ir", "Ir", "Ir", "Ir", "Ir", "Ir", "Ir", "Ir", "Ir", "Sc", "Sc", "Sc", "Ir", "Ir", "Ir", "Sc", "Sc", "Sc", "Ir", "Ir", "Ir", "Ir", "Ir", "Ir", "Ir", "Ir", "Ir", "Sc", "Sc", "Sc", "Ir", "Ir", "Ir"], "cartesian_positions_angstrom": [[-7.909, 2.826, -15.82], [-3.126, 3.712, -15.579], [-4.755, -1.011, -15.564], [-2.015, -0.826, -14.61], [-5.482, 3.172, -14.308], [-1.392, 1.693, -14.187], [-6.648, 0.99, -14.204], [-3.995, 1.117, -14.266], [-0.989, 4.182, -13.938], [-4.537, 5.453, -13.857], [-5.489, -3.056, -13.935], [-7.69, 2.941, -12.794], [-2.279, 6.117, -12.663], [-2.324, 0.122, -12.308], [-3.381, 3.018, -12.18], [-5.502, 0.105, -11.898], [-4.477, 5.725, -11.38], [-6.578, -3.37, -10.502], [-2.005, 1.865, -11.104], [-4.974, 1.876, -11.054], [-5.97, -5.279, -10.734], [-3.673, -0.446, -10.945], [-6.454, -1.256, -10.658], [-4.512, -3.153, -10.476], [-3.67, 4.02, -10.473], [-2.411, 7.336, -10.315], [-1.858, 4.905, -10.281], [-3.428, 1.279, -9.882], [-5.644, 3.387, -9.814], [-4.703, -1.426, -9.632], [-1.534, -0.971, -8.399], [-6.366, 2.005, -8.25], [-1.64, 4.747, -8.277], [-6.521, -3.656, -8.369], [-4.969, 4.497, -8.017], [-3.217, 1.769, -8.056], [-4.828, -0.944, -7.835], [-3.338, 5.547, -7.636], [-6.454, -5.571, -7.634], [-1.624, 2.889, -7.585], [-6.522, 0.117, -7.588], [-3.064, -0.122, -7.419], [-4.919, -2.924, -7.377], [-4.776, 2.68, -7.251], [-4.886, -2.815, -5.455], [-6.507, 0.039, -5.594], [-3.197, -0.022, -5.491], [-4.84, 2.783, -5.362], [-0.012, 0.021, -5.654], [-1.614, 2.827, -5.614], [-3.246, 5.611, -5.634], [-6.519, -3.753, -4.89], [-1.629, 4.69, -4.924], [-4.891, -0.904, -4.92], [-6.529, 1.876, -4.887], [-1.572, -0.972, -4.897], [-3.172, 1.848, -4.874], [-4.839, 4.704, -4.884], [-6.478, -3.74, -2.929], [-1.619, 4.675, -2.929], [-4.858, -0.935, -2.929], [-6.478, 1.87, -2.929], [-1.619, -0.935, -2.929], [-3.239, 1.87, -2.929], [-4.858, 4.675, -2.929], [-4.858, -2.805, -2.296], [-6.478, 0.0, -2.296], [-3.239, 0.0, -2.296], [-4.858, 2.805, -2.296], [0.0, 0.0, -2.296], [-1.619, 2.805, -2.296], [-3.239, 5.61, -2.296], [-4.858, -2.805, -0.316], [-6.478, 0.0, -0.316], [-3.239, 0.0, -0.316], [-4.858, 2.805, -0.316], [0.0, 0.0, -0.316], [-1.619, 2.805, -0.316], [-3.239, 5.61, -0.316], [-6.478, -3.74, 0.316], [-1.619, 4.675, 0.316], [-4.858, -0.935, 0.316], [-6.478, 1.87, 0.316], [-1.619, -0.935, 0.316], [-3.239, 1.87, 0.316], [-4.858, 4.675, 0.316], [-6.478, -3.74, 2.296], [-1.619, 4.675, 2.296], [-4.858, -0.935, 2.296], [-6.478, 1.87, 2.296], [-1.619, -0.935, 2.296], [-3.239, 1.87, 2.296], [-4.858, 4.675, 2.296], [-4.858, -2.805, 2.929], [-6.478, 0.0, 2.929], [-3.239, 0.0, 2.929], [-4.858, 2.805, 2.929], [0.0, 0.0, 2.929], [-1.619, 2.805, 2.929], [-3.239, 5.61, 2.929], [-4.846, -2.778, 4.916], [-6.473, -0.026, 4.948], [-3.29, -0.017, 4.956], [-4.892, 2.754, 4.898], [-0.002, 0.046, 4.908], [-1.597, 2.774, 4.981], [-3.196, 5.655, 4.877], [-6.395, -3.74, 5.598], [-1.622, 4.666, 5.495], [-4.886, -0.963, 5.674], [-6.555, 1.835, 5.506], [-1.614, -0.878, 5.481], [-3.25, 1.85, 5.488], [-4.839, 4.706, 5.559], [-4.995, 3.11, 7.416], [-3.593, 5.531, 7.539], [-1.619, 2.8, 7.838], [-6.581, 1.981, 7.539], [-6.446, -3.731, 7.644], [-3.324, 1.928, 7.6], [-1.61, -0.949, 7.48], [-6.581, -5.579, 8.354], [-1.763, 4.691, 7.556], [-3.236, 0.006, 8.092], [-4.904, 4.62, 8.759], [-5.002, -0.886, 7.71], [-6.69, 0.122, 8.189], [-4.986, -2.743, 8.632], [-3.935, 3.54, 10.162], [-3.083, -0.848, 9.872], [-4.677, 1.693, 10.355], [-6.989, 0.333, 10.165], [-3.184, 6.995, 10.942], [-0.27, 0.088, 10.432], [-5.885, -2.124, 10.304], [-4.862, -0.343, 10.538], [-3.052, 5.015, 11.216], [-5.635, 4.085, 11.319], [-2.106, 2.558, 11.002], [-6.552, 2.189, 11.166], [-1.075, 4.377, 11.432], [-0.932, 1.318, 12.194], [-3.676, 1.71, 12.292], [-5.202, -2.703, 12.224], [-4.36, 4.535, 12.895], [-5.537, -0.077, 13.115], [-7.484, 1.73, 13.539], [-1.846, -1.259, 13.628], [-2.688, 2.902, 14.427], [-6.729, -2.113, 14.247], [-5.294, -4.342, 14.352], [-4.148, -2.067, 14.588], [-3.302, 0.447, 14.653], [-5.16, 2.152, 14.471], [-2.027, 5.366, 14.742], [-5.836, -0.128, 15.957], [-0.94, 0.796, 15.814], [-4.236, 4.485, 16.105], [-2.868, -1.179, 16.659], [-6.52, 2.647, 16.571], [-1.474, 3.58, 16.648], [-2.012, 6.301, 17.363], [-3.556, 1.615, 17.208], [-5.278, -2.979, 17.087], [-4.265, 5.748, 18.89], [-6.046, 1.048, 18.569], [-1.048, 1.924, 18.545], [-1.995, -0.274, 19.159], [-5.226, 3.466, 18.624], [-6.865, -1.292, 18.996], [-4.384, -0.784, 18.669], [-7.569, 2.909, 19.216], [-2.763, 3.708, 19.129], [-1.917, 6.198, 20.532], [-3.644, 1.577, 20.53], [-5.175, -3.073, 20.318], [-5.665, -0.198, 20.977], [-0.912, 0.857, 21.209], [-4.267, 4.258, 21.141]]}, "structure_relaxed_in_r2scan": {"lattice_angstrom": [[-1.619, 8.415, 0.0], [-6.478, -5.61, 0.0], [-3.222, -1.229, 37.482]], "species": ["Sc", "Sc", "Sc", "Ir", "Ir", "Ir", "Ir", "Ir", "Ir", "Ir", "Ir", "Zn", "Ir", "Zn", "Sc", "Sc", "Zn", "Sc", "O", "O", "O", "O", "O", "O", "O", "Zn", "Zn", "Zn", "Sc", "Zn", "O", "O", "O", "O", "O", "O", "O", "Zn", "Zn", "Zn", "Zn", "Zn", "Zn", "Zn", "O", "O", "O", "O", "O", "O", "O", "Zn", "Zn", "Zn", "Zn", "Zn", "Zn", "Zn", "O", "O", "O", "O", "O", "O", "O", "Zn", "Zn", "Zn", "Zn", "Zn", "Zn", "Zn", "O", "O", "O", "O", "O", "O", "O", "Zn", "Zn", "Zn", "Zn", "Zn", "Zn", "Zn", "O", "O", "O", "O", "O", "O", "O", "Zn", "Zn", "Zn", "Zn", "Zn", "Zn", "Zn", "O", "O", "O", "O", "O", "O", "O", "Zn", "Zn", "Zn", "Zn", "Zn", "Zn", "Zn", "Zn", "Zn", "Zn", "O", "O", "O", "O", "Zn", "O", "Zn", "O", "O", "Zn", "Zn", "Sc", "O", "O", "O", "Sc", "O", "O", "Sc", "O", "O", "O", "Sc", "Sc", "Sc", "Ir", "Ir", "Sc", "Ir", "Ir", "Ir", "Ir", "Ir", "Ir", "Ir", "Ir", "Ir", "Ir", "Sc", "Sc", "Sc", "Ir", "Ir", "Ir", "Sc", "Sc", "Sc", "Ir", "Ir", "Ir", "Ir", "Ir", "Ir", "Ir", "Ir", "Ir", "Sc", "Sc", "Sc", "Ir", "Ir", "Ir"], "cartesian_positions_angstrom": [[-7.919, 2.809, -15.794], [-3.106, 3.716, -15.604], [-4.782, -1.004, -15.588], [-2.088, -0.9, -14.719], [-5.489, 3.158, -14.348], [-1.406, 1.602, -14.163], [-6.665, 0.948, -14.197], [-4.015, 1.12, -14.303], [-1.02, 4.148, -14.011], [-4.584, 5.421, -13.806], [-5.52, -3.104, -14.018], [-7.669, 2.927, -12.775], [-2.322, 6.147, -12.629], [-2.354, -0.007, -12.353], [-3.338, 3.038, -12.214], [-5.565, 0.16, -11.876], [-4.464, 5.734, -11.33], [-6.573, -3.365, -10.502], [-1.986, 1.888, -11.111], [-4.967, 1.912, -11.063], [-5.936, -5.265, -10.692], [-3.72, -0.39, -10.944], [-6.45, -1.257, -10.654], [-4.491, -3.134, -10.419], [-3.646, 4.009, -10.472], [-2.392, 7.352, -10.34], [-1.846, 4.921, -10.304], [-3.405, 1.324, -9.913], [-5.633, 3.395, -9.808], [-4.719, -1.389, -9.64], [-1.521, -0.962, -8.393], [-6.351, 2.008, -8.226], [-1.631, 4.751, -8.269], [-6.518, -3.654, -8.358], [-4.954, 4.493, -7.99], [-3.211, 1.765, -8.065], [-4.817, -0.952, -7.826], [-3.325, 5.558, -7.656], [-6.446, -5.567, -7.638], [-1.62, 2.892, -7.597], [-6.515, 0.112, -7.594], [-3.055, -0.115, -7.43], [-4.912, -2.926, -7.386], [-4.758, 2.676, -7.244], [-4.882, -2.819, -5.45], [-6.502, 0.036, -5.587], [-3.191, -0.025, -5.489], [-4.834, 2.778, -5.352], [-0.004, 0.021, -5.644], [-1.613, 2.827, -5.611], [-3.243, 5.613, -5.631], [-6.517, -3.751, -4.894], [-1.627, 4.692, -4.93], [-4.883, -0.906, -4.927], [-6.524, 1.876, -4.89], [-1.566, -0.972, -4.902], [-3.165, 1.844, -4.875], [-4.834, 4.703, -4.892], [-6.478, -3.74, -2.929], [-1.619, 4.675, -2.929], [-4.858, -0.935, -2.929], [-6.478, 1.87, -2.929], [-1.619, -0.935, -2.929], [-3.239, 1.87, -2.929], [-4.858, 4.675, -2.929], [-4.858, -2.805, -2.296], [-6.478, 0.0, -2.296], [-3.239, 0.0, -2.296], [-4.858, 2.805, -2.296], [0.0, 0.0, -2.296], [-1.619, 2.805, -2.296], [-3.239, 5.61, -2.296], [-4.858, -2.805, -0.316], [-6.478, 0.0, -0.316], [-3.239, 0.0, -0.316], [-4.858, 2.805, -0.316], [0.0, 0.0, -0.316], [-1.619, 2.805, -0.316], [-3.239, 5.61, -0.316], [-6.478, -3.74, 0.316], [-1.619, 4.675, 0.316], [-4.858, -0.935, 0.316], [-6.478, 1.87, 0.316], [-1.619, -0.935, 0.316], [-3.239, 1.87, 0.316], [-4.858, 4.675, 0.316], [-6.478, -3.74, 2.296], [-1.619, 4.675, 2.296], [-4.858, -0.935, 2.296], [-6.478, 1.87, 2.296], [-1.619, -0.935, 2.296], [-3.239, 1.87, 2.296], [-4.858, 4.675, 2.296], [-4.858, -2.805, 2.929], [-6.478, 0.0, 2.929], [-3.239, 0.0, 2.929], [-4.858, 2.805, 2.929], [0.0, 0.0, 2.929], [-1.619, 2.805, 2.929], [-3.239, 5.61, 2.929], [-4.844, -2.766, 4.904], [-6.471, -0.023, 4.942], [-3.28, -0.012, 4.947], [-4.888, 2.753, 4.883], [0.002, 0.048, 4.901], [-1.584, 2.774, 4.97], [-3.187, 5.658, 4.863], [-6.382, -3.738, 5.607], [-1.622, 4.668, 5.508], [-4.878, -0.953, 5.684], [-6.545, 1.843, 5.519], [-1.608, -0.882, 5.493], [-3.246, 1.86, 5.496], [-4.845, 4.705, 5.541], [-4.959, 3.111, 7.442], [-3.577, 5.524, 7.548], [-1.597, 2.801, 7.862], [-6.555, 1.981, 7.539], [-6.423, -3.718, 7.641], [-3.287, 1.91, 7.583], [-1.578, -0.943, 7.485], [-6.544, -5.565, 8.359], [-1.739, 4.69, 7.564], [-3.216, -0.0, 8.107], [-4.877, 4.627, 8.789], [-4.991, -0.883, 7.709], [-6.667, 0.127, 8.213], [-4.955, -2.738, 8.64], [-3.936, 3.546, 10.205], [-3.061, -0.859, 9.867], [-4.659, 1.686, 10.362], [-6.978, 0.321, 10.176], [-3.12, 6.977, 10.882], [-0.218, 0.099, 10.398], [-5.83, -2.134, 10.334], [-4.825, -0.342, 10.576], [-3.023, 5.004, 11.237], [-5.602, 4.073, 11.359], [-2.062, 2.559, 10.993], [-6.526, 2.184, 11.186], [-1.049, 4.353, 11.431], [-0.925, 1.282, 12.193], [-3.659, 1.682, 12.322], [-5.212, -2.7, 12.259], [-4.336, 4.57, 12.916], [-5.51, -0.11, 13.148], [-7.492, 1.737, 13.525], [-1.885, -1.189, 13.517], [-2.683, 2.927, 14.403], [-6.726, -2.09, 14.338], [-5.282, -4.329, 14.388], [-4.123, -2.066, 14.613], [-3.309, 0.45, 14.716], [-5.169, 2.139, 14.464], [-2.089, 5.424, 14.733], [-5.823, -0.135, 16.012], [-0.946, 0.767, 15.828], [-4.258, 4.484, 16.11], [-2.919, -1.186, 16.726], [-6.521, 2.59, 16.566], [-1.522, 3.611, 16.652], [-2.023, 6.294, 17.374], [-3.586, 1.62, 17.242], [-5.29, -3.016, 17.1], [-4.26, 5.759, 18.918], [-6.048, 1.077, 18.66], [-1.108, 1.943, 18.541], [-2.043, -0.252, 19.197], [-5.266, 3.499, 18.606], [-6.904, -1.278, 18.97], [-4.432, -0.802, 18.735], [-7.622, 2.923, 19.174], [-2.8, 3.718, 19.2], [-1.95, 6.202, 20.539], [-3.66, 1.546, 20.588], [-5.217, -3.097, 20.298], [-5.734, -0.207, 21.015], [-0.901, 0.793, 21.249], [-4.353, 4.269, 21.167]]}}], "notes_on_the_results": {"notes": ["in cell 1 one or more of the contact's atoms have at least four O neighbours, as in their oxide, which the mixed layer's thickness can miss; the barrier is that of this reacted interface", "in cell 1 the two interfaces together hold much more O than the semiconductor's formula gives, as the search could add and remove atoms; a real contact with less O to draw on could have another barrier", "at electron barriers under 0.37 eV the Fermi level is inside r²SCAN's own conduction band, whose electrons may hold the barrier up", "in its cell the two crystals have mixed, so the interface isn't abrupt: the barrier there is that of the mixed layer found, and not of the contact's own crystal and face, and the interface energy includes the heat of that reaction, as far as this thin cell and short search let it go", "the search could add or remove atoms at the chemical potentials given, as if from a reservoir, and the interface energy includes what that gained; had the two crystals been their only source, with pure elements left over, the same cells would give 0.05 J/m², or less if those elements reacted in turn"]}, "run_times": ["structure search with the learned potential PET-MAD (179 atoms): 1,227 s on 16 vCPUs (AMD EPYC).", "r²SCAN relaxation in our DFT code (179 atoms): 401 s on 16 vCPUs (AMD EPYC).", "r²SCAN single point in our DFT code (179 atoms): 2,389 s on 16 vCPUs (AMD EPYC)."]}